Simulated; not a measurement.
{"formula": "FeWO4", "space_group": "P2/c", "property": "surface energy and band edges", "of": {"face": "(0 1 1)", "termination": "O, with Fe at 0.13 Å beneath it as cut"}, "method": {"name": "r²SCAN+U (U = 2.5 eV on Fe and 3 eV on W) on a slab", "program": "dft"}, "notes": ["Those differ slightly, which adds to the error of any difference between the runs, and can by itself fail a check.", "The cut breaks 11.1 Fe–O (2.07 to 2.15 Å) and 5.5 W–O (2.13 Å) bonds per nm², for the two new faces together.", "In the slab, the orbitals that have a U started from the crystal's own filling. The free atoms were slightly shaken. The outer ions' other fillings weren't searched, and one may lie lower.", "The slab is bare and stoichiometric. A learned potential (PET-OMat) chose its cut and starting positions, from which r²SCAN+U relaxed it.", "The values leave out spin–orbit coupling.", "The remaining notes are on the crystal's structure and ground state.", "In our tests on oxides, the gap in r²SCAN with a U missed measured ones by 0.5 eV on average, and was about as often too wide as too narrow.", "r²SCAN+U can choose the wrong magnetic order, or give one to a crystal that really has none."], "caution": "Some of these results are doubtful; see the notes after them.", "values": {"surface_energy_J_per_m2": null, "ionisation_energy_eV": null, "electron_affinity_eV": null}, "structure": {"cell": {"a": 4.763, "b": 5.686, "c": 4.995, "beta": 90.15}, "sites": [["Fe", "2e", 0, 0.1718, 0.25], ["W", "2f", 0.5, 0.6799, 0.25], ["O", "4g", 0.2456, 0.1247, 0.6069], ["O", "4g", 0.2888, 0.3911, 0.0652]], "relaxed_in": "r²SCAN+U (U = 2.5 eV on Fe and 3 eV on W)", "starting_structure": "a measured one from the Crystallography Open Database", "slab": {"atoms": 72, "thickness_A": 11.3, "surface_cell": {"a": 7.57, "b": 9.53, "gamma": 89.9}}}, "ground_state": {"method": "r²SCAN+U", "program": "dft", "energy_above_hull_meV_per_atom": 0, "magnetic_order": "antiferromagnetic"}, "notes_on_the_results": {"notes": ["The slab, or the cell that it's set against, may not have kept the crystal's state of spins and orbitals. So its figures are unreliable, and none is given as a value.", "The remaining notes are on the crystal's structure and ground state.", "The lowest calculated mixture of competing phases rests on the fitted energy of Fe, with which that metal's compounds are usually off by 0.1 eV for each of its atoms, and seldom by over 0.3. Alloys and other metal-rich compounds of Fe are left out in r²SCAN+U, and one of them might lower the mixture."], "on_the_method": {"known_error": "None applies, since it gives no value."}}, "run_times": {"this_property": ["The learned potential PET-OMat, first guess at the structure, which DFT may not use (24 atoms): 10 s on 4 vCPUs (AMD EPYC).", "The learned potential PET-OMat, screening and relaxations of candidate slabs, 4 runs: from 94 s (at most 96 atoms, 1 face) to 6.4 min (at most 200 atoms, 4 faces) on 16 vCPUs (Intel Xeon), summing to 15 min.", "r²SCAN+U relaxation in a fixed cell, with its SCF unconverged (48 atoms, 8 k-points, spin-polarised, cell with vacuum): 8.4 min on 16 vCPUs (AMD EPYC).", "r²SCAN+U relaxation in a fixed cell (48 atoms, 8 k-points, spin-polarised, cell with vacuum, 9 steps): 47 min on 32 vCPUs (AMD EPYC).", "r²SCAN+U single point, 3 runs (24 atoms, spin-polarised): from 16 s (75 k-points) to 22 s (70 k-points) on 16 vCPUs (AMD EPYC), summing to 55 s.", "r²SCAN+U relaxation in a fixed cell, 3 runs (24 atoms, spin-polarised): from 2.0 min (63 k-points, 8 steps) to 2.9 min (75 k-points, 8 steps) on 16 vCPUs (AMD EPYC), summing to 7.2 min.", "r²SCAN+U single point, 3 runs (spin-polarised, cell with vacuum): from 60 s (48 atoms, 15 k-points) to 1.8 min (72 atoms, 10 k-points) on 16 vCPUs (AMD EPYC), summing to 4.2 min.", "r²SCAN+U relaxation in a fixed cell, 2 runs (72 atoms, spin-polarised, cell with vacuum): 5.6 min (8 k-points, 9 steps) and 9.4 min (6 k-points, 16 steps) on 16 vCPUs (AMD EPYC).", "r²SCAN+U single point with band energies (24 atoms, 30 k-points, bands at 1 k-point, spin-polarised): 27 s on 4 vCPUs (AMD EPYC).", "HSE06 single point with band energies (24 atoms, 30 k-points, bands at 2 k-points, spin-polarised): 83 s on 16 vCPUs (AMD EPYC).", "PBEsol+U single point, 2 runs (24 atoms, 12 k-points, spin-polarised): 5 to 15 s each on 4 vCPUs.", "PBEsol+U search for the lowest filling of the orbitals (24 atoms, 12 k-points, spin-polarised, light settings): 86 s on 4 vCPUs (AMD EPYC).", "HSE06 single point with band energies (24 atoms, 30 k-points, bands at 2 k-points, spin-polarised): 53 s on 16 vCPUs (AMD EPYC).", "Together these used 39 vCPU-hours.", "These runs were for 3 cuts of its faces together."]}}